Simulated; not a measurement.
{"material": "amorphous SiO₂/largely crystalline HfO₂ with an oxide layer of 50% In and 50% Zr", "family": "dipole layers between amorphous silica and largely crystalline hafnia", "design": {"dopant": "Zr", "codopant": "In", "share": 50}, "added_cations_1e14_per_cm2": {"In": 3.63, "Zr": 3.63}, "method": "Learned potentials made this structure. NEP89 quenched the two films, and PET-MAD relaxed them, and then, with every mass set to 25 u, melted the middle of the stack at 5000 K, held it at 3200 K for 4.5 ps, cooled it to 1400 K in 9 ps and then to 100 K, and relaxed it. r²SCAN at 500 eV (PAW, Γ point, dipole correction) then relaxed it for up to 12 steps, towards 0.12 eV/Å. Atoms tagged 0 stayed where the potentials put them, and those tagged 2 moved as one body. The undoped stacks' and crystalline oxides' values were calculated beforehand in the DFT code, with the same PAW files. A threshold shift is the vacuum step of a blank, which is the same stack with a layer of HfO₂, less this stack's.", "check_against_measurements": "This method missed its check: for six elements, differences between mean shifts were 0.32 V off, where 0.25 was allowed and predicting no change gives 0.44. That supports a large change's direction, and not its size. The other quantities are unchecked. No measured shift was compared for In. No measured shift was compared for Zr.", "limits": "There is no silicon channel, gate metal or fixed charge, and the layer was put at the interface by hand. The potentials have no explicit long-range electrostatics. PET-MAD's energies favour large dipoles more than r²SCAN's do, so it probably exaggerates differences between layers. The slab's free faces can set its gap. The melt's height is fixed by an assumed volume for each oxide, which the added thickness mostly repeats.", "note": "This is one small glass. Its step scatters from glass to glass by 0.6 to 1.2 V, depending on the layer, so only the mean of many is a prediction. A state's shares are as the DFT code divides it among the atoms, and another division would give other shares.", "zero_of_the_shifts": "The blank only adds HfO₂ to HfO₂, which should shift nothing, yet its vacuum step lies 0.26 ± 0.05 V from that of the stack with no layer, for an unknown cause. So the zero of these shifts is unsure by about that much, and those from the blank were mostly more negative than the measured ones. This layer's mean shift is negative from the blank and positive from the stack with no layer, so the calculation doesn't show which way it moves a threshold.", "threshold_shift_of_all_cells_V": {"mean": -0.121, "standard_error": 0.066, "cells": 128, "mean_from_the_stack_with_no_layer": 0.144}, "r2SCAN": {"vacuum_step_hafnia_less_silica_eV": -2.297, "slab_gap_eV": 3.454, "highest_filled_state_shares": {"O": 0.96, "Si": 0.03, "Hf": 0.0, "In": 0.01, "Zr": 0.0}, "lowest_empty_state_shares": {"O": 0.53, "Si": 0.02, "Hf": 0.1, "In": 0.33, "Zr": 0.02}, "threshold_shift_V": 0.928, "largest_force_left_eV_per_angstrom": 0.112, "dopants": {"In": {"effective_coordination_number": 4.16, "oxygen_bond_angstrom": 2.094, "share_of_its_oxygens_on_Si": 0.44, "share_of_its_oxygens_on_Hf": 0.44}, "Zr": {"effective_coordination_number": 5.13, "oxygen_bond_angstrom": 2.056, "share_of_its_oxygens_on_Si": 0.18, "share_of_its_oxygens_on_Hf": 0.71}}, "Si_O_Si_bridges": 42, "oxygens_on_one_Si": 12, "O_O_bonds": 0}, "structure_from_the_learned_potentials": {"cell_angstrom": [10.5, 10.5, 29.0], "elements": "O O Si O O O O Si Si O O Si O O O Si O O Si Si Si O O Si O O O Si O O Si Si O O O O O Si Si O O O Si Si O O Si O O Si O O O O O O O O O Si O Si Si O O O O Si Si O O Si Hf O O O Hf Hf O O O Hf O Hf O Hf Hf O O Hf Hf O O O O Hf O O O O Hf Hf O Hf Hf O O O O O O O O O Hf Hf Hf Hf O O O O O Hf O O Hf O O O O Hf O O O Hf Hf O O O Hf O O O O O O In O O O Zr O O O In In O O Zr Zr In O O Zr O", "tags": "1000101110101100011011011111001100111011010100010001010111100101000010001122121211112122222221222112121221121122111212221221111111121222112212211111111111111111111111", "positions_angstrom": [[8.555, 1.552, 11.002], [0.514, 7.755, 7.961], [7.578, 5.099, 6.0], [5.448, 2.96, 7.354], [10.48, 10.253, 10.651], [6.96, 9.418, 5.783], [8.602, 7.482, 11.529], [7.092, 2.157, 11.241], [3.363, 0.113, 9.413], [1.35, 4.02, 5.416], [8.219, 2.092, 20.129], [0.034, 3.964, 6.4], [0.448, 2.35, 10.418], [4.7, 9.713, 9.577], [3.249, 5.728, 5.646], [6.077, 6.374, 8.254], [7.47, 6.648, 5.426], [9.804, 6.062, 9.675], [9.872, 1.172, 10.136], [3.808, 7.034, 6.41], [5.68, 4.617, 10.528], [6.015, 1.199, 10.502], [5.039, 7.69, 5.581], [4.427, 3.728, 16.592], [9.055, 5.023, 12.226], [5.538, 0.237, 17.919], [3.303, 2.692, 12.64], [4.828, 6.553, 12.541], [6.71, 7.757, 7.687], [0.316, 5.029, 7.592], [6.192, 10.348, 9.625], [9.644, 4.797, 13.752], [4.504, 6.445, 7.784], [2.979, 3.756, 7.487], [6.954, 3.628, 10.579], [2.602, 0.428, 10.813], [2.718, 0.836, 14.956], [4.164, 3.02, 8.311], [9.607, 6.25, 11.288], [5.543, 9.088, 19.874], [4.05, 3.232, 5.163], [1.889, 6.387, 9.584], [5.555, 2.891, 5.748], [1.352, 10.104, 11.481], [9.461, 0.794, 8.594], [3.743, 1.508, 8.72], [9.966, 0.881, 7.064], [7.166, 9.342, 10.428], [0.534, 10.145, 6.752], [2.902, 4.169, 5.896], [2.411, 9.718, 8.491], [6.107, 6.016, 9.806], [6.595, 4.036, 5.236], [5.299, 5.028, 12.057], [0.008, 2.388, 6.788], [7.657, 9.292, 13.151], [5.937, 7.621, 12.007], [3.395, 6.647, 11.751], [0.645, 6.391, 11.863], [0.559, 6.25, 8.602], [9.084, 4.483, 5.834], [7.327, 8.456, 11.816], [1.488, 8.949, 7.406], [4.506, 3.888, 9.654], [8.576, 0.774, 6.254], [6.12, 1.372, 5.573], [6.996, 5.216, 7.535], [7.029, 0.372, 6.509], [1.967, 6.988, 11.126], [2.605, 8.134, 6.52], [6.599, 0.377, 8.133], [6.583, 7.89, 6.062], [1.782, 2.185, 18.167], [3.022, 5.616, 20.255], [6.524, 5.517, 23.829], [1.604, 0.269, 22.023], [4.401, 3.732, 19.811], [2.716, 9.016, 22.305], [9.321, 0.994, 14.818], [9.381, 3.768, 21.824], [8.246, 3.649, 18.011], [4.188, 0.224, 19.686], [7.376, 1.78, 16.376], [9.598, 3.779, 19.622], [4.081, 2.019, 23.793], [0.795, 0.371, 14.996], [0.129, 0.266, 23.41], [4.134, 0.27, 21.829], [9.33, 2.019, 23.784], [2.718, 2.019, 22.314], [7.965, 5.517, 22.301], [9.328, 5.522, 23.78], [6.525, 9.012, 23.829], [5.482, 1.989, 19.825], [1.272, 2.017, 23.837], [5.38, 0.264, 23.414], [4.132, 3.766, 21.83], [2.976, 7.171, 18.255], [7.344, 8.937, 16.204], [6.851, 3.765, 22.022], [6.914, 5.539, 18.283], [5.379, 7.264, 23.407], [0.546, 1.764, 16.532], [5.379, 3.765, 23.415], [7.967, 2.016, 22.307], [8.256, 5.471, 19.991], [2.682, 0.223, 18.098], [1.602, 3.767, 22.024], [3.657, 5.154, 16.654], [8.26, 8.916, 20.125], [9.379, 7.266, 21.818], [6.852, 0.266, 22.02], [0.465, 7.08, 18.006], [0.263, 5.522, 20.038], [6.932, 1.924, 18.376], [0.127, 3.767, 23.412], [6.958, 9.004, 18.365], [2.715, 5.519, 22.307], [1.271, 5.52, 23.831], [9.383, 0.271, 21.822], [4.65, 6.747, 14.097], [4.13, 7.264, 21.823], [6.524, 2.013, 23.833], [9.533, 0.241, 19.778], [8.167, 0.24, 18.327], [2.955, 1.901, 20.159], [4.353, 7.327, 19.738], [0.846, 9.31, 16.155], [5.519, 5.466, 19.787], [3.011, 9.01, 20.134], [5.101, 3.531, 15.15], [0.126, 7.266, 23.404], [0.24, 9.215, 19.312], [1.598, 7.267, 22.012], [4.082, 9.015, 23.779], [7.965, 9.016, 22.299], [9.64, 7.266, 19.597], [8.247, 7.243, 18.097], [6.849, 7.266, 22.012], [1.273, 9.014, 23.829], [9.13, 2.625, 16.085], [9.331, 9.018, 23.775], [4.08, 5.52, 23.785], [0.422, 3.931, 18.011], [6.709, 5.882, 16.283], [3.621, 2.321, 16.9], [1.802, 8.579, 11.382], [8.237, 7.126, 15.639], [0.473, 3.854, 13.632], [5.665, 7.326, 18.088], [2.84, 3.816, 18.619], [4.847, 2.285, 13.671], [0.219, 1.848, 19.491], [3.668, 8.786, 16.421], [9.67, 6.266, 14.52], [1.342, 2.647, 12.223], [4.678, 6.903, 16.096], [8.679, 3.919, 14.752], [6.638, 2.197, 12.791], [4.08, 0.217, 16.231], [1.759, 8.77, 17.846], [7.437, 0.038, 14.764], [5.391, 0.538, 14.72], [1.065, 0.36, 12.907], [1.719, 5.529, 18.61], [5.585, 3.735, 17.854]]}, "structure_after_r2SCAN": {"cell_angstrom": [10.5, 10.5, 29.0], "elements": "O O Si O O O O Si Si O O Si O O O Si O O Si Si Si O O Si O O O Si O O Si Si O O O O O Si Si O O O Si Si O O Si O O Si O O O O O O O O O Si O Si Si O O O O Si Si O O Si Hf O O O Hf Hf O O O Hf O Hf O Hf Hf O O Hf Hf O O O O Hf O O O O Hf Hf O Hf Hf O O O O O O O O O Hf Hf Hf Hf O O O O O Hf O O Hf O O O O Hf O O O Hf Hf O O O Hf O O O O O O In O O O Zr O O O In In O O Zr Zr In O O Zr O", "tags": "1000101110101100011011011111001100111011010100010001010111100101000010001122121211112122222221222112121221121122111212221221111111121222112212211111111111111111111111", "positions_angstrom": [[8.688, 1.451, 11.011], [0.514, 7.755, 7.961], [7.578, 5.099, 6.0], [5.448, 2.96, 7.354], [10.58, 10.116, 10.494], [6.96, 9.418, 5.783], [8.558, 7.267, 11.553], [7.233, 2.08, 11.186], [3.41, 0.089, 9.375], [1.35, 4.02, 5.416], [8.264, 1.66, 19.883], [0.034, 3.964, 6.4], [0.57, 2.232, 10.352], [4.734, 9.677, 9.527], [3.249, 5.728, 5.646], [6.077, 6.374, 8.254], [7.47, 6.648, 5.426], [9.819, 6.023, 9.667], [9.97, 1.08, 10.102], [3.808, 7.034, 6.41], [5.782, 4.532, 10.467], [6.127, 1.056, 10.573], [5.039, 7.69, 5.581], [4.43, 3.32, 16.392], [9.177, 4.81, 12.156], [5.592, -0.177, 17.688], [3.446, 2.497, 12.505], [4.863, 6.398, 12.456], [6.71, 7.757, 7.687], [0.316, 5.029, 7.592], [6.242, 10.259, 9.597], [9.782, 4.575, 13.673], [4.504, 6.445, 7.784], [2.979, 3.756, 7.487], [7.038, 3.512, 10.45], [2.686, 0.335, 10.806], [2.704, 0.348, 14.794], [4.164, 3.02, 8.311], [9.643, 6.116, 11.28], [5.587, 8.672, 19.651], [4.05, 3.232, 5.163], [1.903, 6.326, 9.547], [5.555, 2.891, 5.748], [1.42, 9.974, 11.372], [9.461, 0.794, 8.594], [3.743, 1.508, 8.72], [9.966, 0.881, 7.064], [7.193, 9.164, 10.314], [0.534, 10.145, 6.752], [2.902, 4.169, 5.896], [2.411, 9.718, 8.491], [6.156, 5.969, 9.793], [6.595, 4.036, 5.236], [5.433, 4.912, 12.006], [0.008, 2.388, 6.788], [7.709, 9.218, 12.987], [5.907, 7.55, 11.976], [3.432, 6.443, 11.671], [0.674, 6.327, 11.847], [0.559, 6.25, 8.602], [9.084, 4.483, 5.834], [7.326, 8.314, 11.724], [1.488, 8.949, 7.406], [4.544, 3.857, 9.653], [8.576, 0.774, 6.254], [6.12, 1.372, 5.573], [6.996, 5.216, 7.535], [7.029, 0.372, 6.509], [2.01, 6.87, 11.094], [2.605, 8.134, 6.52], [6.599, 0.377, 8.133], [6.583, 7.89, 6.062], [1.831, 1.707, 17.945], [3.056, 5.194, 19.979], [6.583, 5.073, 23.57], [1.664, -0.175, 21.764], [4.428, 3.309, 19.558], [2.775, 8.572, 22.046], [9.38, 0.743, 14.657], [9.441, 3.323, 21.565], [8.25, 3.267, 17.813], [4.243, -0.21, 19.438], [7.469, 1.451, 16.178], [9.651, 3.366, 19.371], [4.141, 1.575, 23.534], [0.777, -0.035, 14.807], [0.189, -0.178, 23.151], [4.194, -0.174, 21.57], [9.39, 1.574, 23.525], [2.778, 1.575, 22.055], [8.025, 5.072, 22.042], [9.388, 5.078, 23.521], [6.585, 8.568, 23.57], [5.515, 1.574, 19.588], [1.332, 1.573, 23.578], [5.44, -0.181, 23.155], [4.192, 3.322, 21.571], [3.029, 6.729, 17.975], [7.344, 8.582, 16.012], [6.91, 3.32, 21.763], [6.957, 5.097, 18.054], [5.438, 6.82, 23.148], [0.631, 1.338, 16.327], [5.439, 3.321, 23.156], [8.027, 1.572, 22.048], [8.31, 5.063, 19.758], [2.726, -0.203, 17.876], [1.661, 3.323, 21.764], [3.596, 4.711, 16.494], [8.318, 8.485, 19.879], [9.439, 6.822, 21.559], [6.911, -0.179, 21.76], [0.51, 6.658, 17.751], [0.326, 5.071, 19.744], [6.977, 1.496, 18.149], [0.186, 3.323, 23.153], [6.996, 8.596, 18.139], [2.775, 5.074, 22.048], [1.331, 5.075, 23.572], [9.443, -0.174, 21.563], [4.636, 6.535, 14.009], [4.189, 6.82, 21.564], [6.584, 1.569, 23.574], [9.586, -0.195, 19.525], [8.213, -0.183, 18.088], [3.001, 1.443, 19.927], [4.376, 6.9, 19.492], [0.774, 8.881, 15.949], [5.561, 5.035, 19.553], [3.057, 8.564, 19.883], [5.151, 3.238, 14.977], [0.186, 6.822, 23.145], [0.289, 8.79, 19.067], [1.658, 6.823, 21.753], [4.141, 8.57, 23.52], [8.025, 8.571, 22.04], [9.71, 6.841, 19.337], [8.304, 6.825, 17.85], [6.909, 6.822, 21.753], [1.333, 8.569, 23.57], [9.275, 2.342, 15.96], [9.39, 8.573, 23.516], [4.14, 5.075, 23.526], [0.382, 3.497, 17.676], [6.731, 5.494, 16.087], [3.663, 1.895, 16.676], [1.914, 8.464, 11.353], [8.261, 6.775, 15.507], [0.64, 3.691, 13.569], [5.702, 6.92, 17.88], [2.809, 3.348, 18.438], [5.01, 2.027, 13.469], [0.252, 1.433, 19.248], [3.65, 8.401, 16.24], [9.782, 6.036, 14.444], [1.484, 2.487, 12.144], [4.652, 6.491, 15.983], [8.837, 3.679, 14.676], [6.836, 2.182, 12.743], [4.124, -0.186, 15.976], [1.799, 8.347, 17.556], [7.492, -0.204, 14.679], [5.435, 0.261, 14.504], [1.049, 0.222, 12.772], [1.774, 5.091, 18.272], [5.589, 3.328, 17.636]]}, "run_times": ["melt and quench of 2 cells with the learned potential PET-MAD, 64 runs (166 atoms): 2,356 to 4,833 s each on 4 vCPUs (AMD EPYC, Intel Xeon).", "r²SCAN relaxation, 128 runs (166 atoms): 92 to 1,070 s each on 16 vCPUs (AMD EPYC, Intel Xeon).", "HSE06 single point, 4 runs (166 atoms): 469 to 972 s each on 16 vCPUs (AMD EPYC, Intel Xeon)."]}